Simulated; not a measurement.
{"formula": "Dy2CuB8O16", "space_group": "P2_1/c", "property": "effective masses", "method": {"name": "r²SCAN without spin–orbit coupling or phonons, as the bare bands' conductivity masses, averaged over each edge's carriers at 300 K", "program": "Our DFT code and BoltzTraP2 26.3.1"}, "notes": ["A carrier's mass is the harmonic mean over directions.", "The distance to the next band is the least at one k-point, among the states within 0.1 eV of the edge.", "A density-of-states mass is that of one band with both spins which would hold as many carriers.", "Real 4f levels, which are left out, can lie within the gap, and then take the place of a band edge.", "The moments are held in their order, which a real crystal may have lost at 300 K. Another order, even of nearly the same energy, can halve or double a heavy mass.", "Values are capped at 50 mₑ. A heavier mass is only rough, and the interpolation's noise can make it far too light.", "Coordinates of k are in the reciprocal axes of the conventional cell.", "The remaining notes are on the crystal's structure and ground state.", "Dy is calculated as trivalent, with its 4f electrons held in the core, so their moment and levels are left out. Its PAW file is pslibrary's, regenerated with an added f projector that was set by agreement with VASP.", "r²SCAN can choose the wrong magnetic order, or give one to a crystal that really has none."], "caution": "Some of these results are doubtful; see the notes after them.", "values": {"electron_mass_mₑ": "over 50", "electron_masses_by_direction_mₑ": {"along b": "over 50", "along a": "over 50", "along c": "over 50"}, "electron_density_of_states_mass_mₑ": 21, "effective_density_of_conduction_states_at_300_K_per_cm3": 2.5e+21, "conduction_bottom_at": "zone-boundary point k = (0.5, 0.5, 0)", "distance_to_the_next_conduction_band_of_its_spin_eV": 0.0, "distance_to_the_conduction_bottom_of_the_other_spin_eV": 3.01, "hole_mass_mₑ": 10, "hole_masses_by_direction_mₑ": {"along b": 4.6, "along c": 13, "along a": "over 50"}, "hole_density_of_states_mass_mₑ": 5.2, "effective_density_of_valence_states_at_300_K_per_cm3": 3e+20, "valence_top_at": "zone-boundary point k = (0.5, 0, 0)", "distance_to_the_next_valence_band_of_its_spin_eV": 0.0, "distance_to_the_valence_top_of_the_other_spin_eV": 0.29}, "structure": {"cell": {"a": 10.203, "b": 8.424, "c": 6.149, "beta": 90.28}, "sites": [["Dy", "4e", 0.3179, 0.0057, 0.0042], ["Cu", "2a", 0, 0, 0], ["B", "4e", 0.1187, 0.1915, 0.3835], ["B", "4e", 0.126, 0.6938, 0.1208], ["B", "4e", 0.3061, 0.0031, 0.505], ["B", "4e", 0.5, 0.6825, 0.8855], ["O", "4e", 0.0039, 0.6252, 0.1494], ["O", "4e", 0.1366, 0.156, 0.9383], ["O", "4e", 0.1416, 0.6537, 0.5652], ["O", "4e", 0.2254, 0.0922, 0.3508], ["O", "4e", 0.2339, 0.5962, 0.157], ["O", "4e", 0.3794, 0.1098, 0.6526], ["O", "4e", 0.3894, 0.5887, 0.8563], ["O", "4e", 0.4938, 0.6628, 0.4365]], "relaxed_in": "r²SCAN", "starting_structure": "a measured one from the Crystallography Open Database"}, "ground_state": {"method": "r²SCAN", "program": "our DFT code", "energy_above_hull_meV_per_atom": 23, "magnetic_order_without_4f_moments": "ferromagnetic", "kind_of_order_is_decided_in_this_method": false}, "notes_on_the_results": {"notes": ["Electrons, whose edge lies at the zone-boundary point k = (0.5, 0.5, 0): 130 mₑ along b, 440 along a and 1700 along c, with a harmonic mean of 290. Their density-of-states mass, that of one band with both spins which would hold as many carriers as all their valleys do, is 21.3 mₑ. Two bands of one spin meet at the edge, to within 5 meV. The other spin's edge lies about 3.01 eV higher.", "Holes, whose edge lies at the zone-boundary point k = (0.5, 0, 0): 4.64 mₑ along b, 12.9 along c and 280 along a, with a harmonic mean of 10.1. Their density-of-states mass, that of one band with both spins which would hold as many carriers as all their valleys do, is 5.24 mₑ. At the edge's own wavevector, the next band of its spin lies 0.19 eV lower. Among the states within 0.1 eV of the edge, that vertical distance falls to zero. The other spin's edge lies about 0.29 eV lower.", "HSE06 puts the valence top at Γ, so the holes' masses may differ from these.", "The gap of these bands, 1.82 eV, is well under HSE06's, 4.58, but HSE06 can overstate the gaps of such compounds, so either may be the nearer.", "The remaining notes are on the crystal's structure and ground state.", "The magnetic order is undecided, since the lowest states are too close to rank with confidence.", "The gap depends on the order: in r²SCAN and on the same k-points, another state, with opposed spins and no net moment, has a gap that is 0.08 eV wider.", "Without a U, the gap in r²SCAN of a compound with moments on an open d shell can be several times too narrow."], "on_the_method": {"known_error": "We have no test on magnets or on bands as narrow as its electrons' and holes', whose masses depend strongly on the functional, and whose real carriers often hop as small polarons."}}, "run_times": {"this_property": ["Our DFT code, r²SCAN single point with band energies, 6 runs (54 atoms, 72 k-points, spin-polarised): from 42 s (bands at 9 k-points) to 5.0 min (bands at 320 k-points) on 16 vCPUs, summing to 14 min.", "BoltzTraP2, band interpolation and Boltzmann transport (54 atoms, 6 bands, 181 irreducible k-points): 3 s on 4 vCPUs (AMD EPYC).", "Together these used 3.9 vCPU-hours."]}}